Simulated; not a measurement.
{"formula": "CePt2Si2", "space_group": "P4/nmm", "property": "altermagnetism and spin splitting", "method": {"name": "r²SCAN", "program": "dft", "known_error": "Its classing of a given order agreed with a second analysis for all 137 antiferromagnets in our tests, so it is as sure as the calculated order and structure."}, "notes": ["The values leave out spin–orbit coupling.", "The remaining notes are on the crystal's structure and ground state.", "r²SCAN leaves the 4f electron of trivalent Ce at the Fermi level, which can make an insulator a metal. A partly filled 4f shell has several states in r²SCAN, and a calculation can end in one that is up to 0.1 eV per atom above the lowest.", "r²SCAN can give a metal moments that are too large, or that the real one lacks, and can choose the wrong order."], "structure": {"origin_choice": 2, "cell": {"a": 4.271, "c": 9.774}, "sites": [["Ce", "2c", 0.25, 0.25, 0.2561], ["Pt", "2a", 0.75, 0.25, 0], ["Pt", "2c", 0.25, 0.25, 0.6208], ["Si", "2b", 0.75, 0.25, 0.5], ["Si", "2c", 0.25, 0.25, 0.8695]], "relaxed_in": "r²SCAN", "starting_structure": "a calculated one from the Materials Project"}, "values": {"is_altermagnet": false, "largest_spin_moment_within_a_sphere_μB": 0.86}, "ground_state": {"method": "r²SCAN", "program": "dft", "energy_above_hull_meV_per_atom": 0, "magnetic_order": "antiferromagnetic"}, "notes_on_the_results": {"notes": ["In the calculated order, spins are opposed in all of the Ce–Ce pairs at 4.27 Å and in half at 5.64 Å. The real crystal's pattern can be another.", "It isn't an altermagnet, since a translation takes one spin's atoms to the other's, which makes the two spins' bands the same at every k-point. None of the orders that were searched is one."]}}